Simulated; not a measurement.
{"material": "amorphous SiO₂/largely crystalline HfO₂ with an oxide layer of 75% Ti and 25% Ge", "family": "dipole layers between amorphous silica and largely crystalline hafnia", "design": {"dopant": "Ti", "codopant": "Ge", "share": 25}, "added_cations_1e14_per_cm2": {"Ge": 1.81, "Ti": 5.44}, "method": "Learned potentials made this structure. NEP89 quenched the two films, and PET-MAD relaxed them, and then, with every mass set to 25 u, melted the middle of the stack at 5000 K, held it at 3200 K for 4.5 ps, cooled it to 1400 K in 9 ps and then to 100 K, and relaxed it. r²SCAN at 500 eV (PAW, Γ point, dipole correction) then relaxed it for up to 12 steps, towards 0.12 eV/Å. Atoms tagged 0 stayed where the potentials put them, and those tagged 2 moved as one body. The undoped stacks' and crystalline oxides' values were calculated beforehand in the DFT code, with the same PAW files. A threshold shift is the vacuum step of a blank, which is the same stack with a layer of HfO₂, less this stack's.", "check_against_measurements": "This method missed its check: for six elements, differences between mean shifts were 0.32 V off, where 0.25 was allowed and predicting no change gives 0.44. That supports a large change's direction, and not its size. The other quantities are unchecked. No measured shift was compared for Ge. Measured with Ti alone, in other stacks: about +0.25 V for 1 nm of its oxide (Maeng et al., Applied Physics Letters 96, 082905, 2010).", "limits": "There is no silicon channel, gate metal or fixed charge, and the layer was put at the interface by hand. The potentials have no explicit long-range electrostatics. PET-MAD's energies favour large dipoles more than r²SCAN's do, so it probably exaggerates differences between layers. The slab's free faces can set its gap. The melt's height is fixed by an assumed volume for each oxide, which the added thickness mostly repeats.", "note": "This is one small glass. Its step scatters from glass to glass by 0.6 to 1.2 V, depending on the layer, so only the mean of many is a prediction. A state's shares are as the DFT code divides it among the atoms, and another division would give other shares.", "zero_of_the_shifts": "The blank only adds HfO₂ to HfO₂, which should shift nothing, yet its vacuum step lies 0.26 ± 0.05 V from that of the stack with no layer, for an unknown cause. So the zero of these shifts is unsure by about that much, and those from the blank were mostly more negative than the measured ones. This layer's mean shift is negative from the blank and positive from the stack with no layer, so the calculation doesn't show which way it moves a threshold.", "threshold_shift_of_all_cells_V": {"mean": -0.078, "standard_error": 0.054, "cells": 124, "mean_from_the_stack_with_no_layer": 0.187}, "r2SCAN": {"vacuum_step_hafnia_less_silica_eV": -1.8, "slab_gap_eV": 3.077, "highest_filled_state_shares": {"O": 0.94, "Si": 0.0, "Hf": 0.04, "Ti": 0.01, "Ge": 0.0}, "lowest_empty_state_shares": {"O": 0.2, "Si": 0.0, "Hf": 0.05, "Ti": 0.75, "Ge": 0.0}, "threshold_shift_V": 0.11, "largest_force_left_eV_per_angstrom": 0.093, "dopants": {"Ge": {"effective_coordination_number": 3.96, "oxygen_bond_angstrom": 1.746, "share_of_its_oxygens_on_Si": 0.25, "share_of_its_oxygens_on_Hf": 0.75}, "Ti": {"effective_coordination_number": 4.42, "oxygen_bond_angstrom": 1.871, "share_of_its_oxygens_on_Si": 0.21, "share_of_its_oxygens_on_Hf": 0.75}}, "Si_O_Si_bridges": 42, "oxygens_on_one_Si": 12, "O_O_bonds": 0}, "structure_from_the_learned_potentials": {"cell_angstrom": [10.5, 10.5, 29.0], "elements": "O O O O O O O O O Si O O Si Si O Si Si Si O O O O O O O Si O O O O O Si O O O O O O O O O O Si Si Si O Si O O O Si O O O Si Si O O Si Si Si O Si O Si Si O O Si O Si Si O Hf O O O O O O O Hf Hf O O O Hf Hf O Hf O O O Hf Hf O Hf O O O Hf O O O O O O Hf O O O O Hf O O Hf O Hf Hf O O O O Hf O Hf O O O O O Hf O Hf Hf O Hf Hf O Hf O Hf O O O O Ti O O Ti O Ge Ti O O O O O Ti O O Ge O O O O Ti Ti", "tags": "100100010010101110101101110110001101111000110010000000101110111110110000222121121221112121122211111112121211212221111122122112111222221221222122111111111111111111111111", "positions_angstrom": [[2.476, 2.508, 10.042], [7.977, 2.748, 6.892], [0.426, 9.484, 7.474], [2.926, 7.988, 11.064], [2.584, 2.646, 5.764], [4.185, 0.449, 6.225], [9.515, 9.741, 5.287], [1.64, 5.851, 9.913], [2.039, 4.202, 7.791], [7.746, 1.691, 8.087], [0.653, 9.217, 11.99], [6.371, 1.012, 7.63], [2.785, 1.05, 9.435], [0.568, 9.525, 5.848], [2.162, 5.624, 15.357], [5.26, 5.046, 9.73], [1.326, 5.564, 11.477], [9.56, 9.828, 8.262], [6.846, 10.474, 10.118], [1.297, 8.131, 5.35], [8.279, 6.193, 10.174], [4.367, 0.719, 9.626], [8.597, 4.931, 5.65], [8.997, 7.944, 11.904], [7.788, 2.185, 9.683], [3.303, 3.234, 11.221], [0.085, 3.268, 6.262], [8.002, 5.722, 12.852], [6.86, 3.523, 14.309], [8.351, 9.051, 7.506], [9.152, 0.88, 8.092], [5.559, 10.349, 6.883], [3.541, 2.149, 12.365], [10.223, 5.405, 11.587], [2.138, 6.81, 7.526], [2.056, 10.386, 10.277], [9.76, 9.162, 9.696], [7.187, 1.838, 12.253], [2.324, 4.356, 11.861], [9.245, 4.48, 8.234], [2.243, 1.184, 7.917], [7.773, 6.522, 7.601], [0.26, 2.637, 15.15], [4.501, 7.578, 11.399], [9.147, 3.828, 6.726], [1.614, 5.299, 5.468], [6.738, 2.009, 13.796], [8.038, 7.598, 5.265], [1.598, 0.23, 5.515], [6.657, 4.666, 8.861], [1.607, 3.85, 6.272], [4.051, 5.562, 8.784], [10.165, 6.702, 6.63], [6.602, 9.758, 5.744], [7.71, 1.088, 10.912], [1.216, 6.734, 6.191], [3.018, 9.943, 12.865], [5.286, 6.28, 10.808], [5.394, 9.958, 9.626], [2.69, 1.112, 6.347], [8.881, 6.334, 11.655], [3.999, 7.844, 16.314], [9.696, 9.284, 11.298], [5.223, 8.85, 10.752], [2.204, 9.39, 11.556], [8.066, 5.465, 8.782], [4.712, 3.772, 10.593], [8.975, 0.232, 11.522], [8.619, 6.443, 6.229], [5.19, 9.317, 8.115], [2.451, 5.576, 8.539], [8.099, 9.102, 5.894], [5.555, 3.9, 21.918], [4.085, 7.4, 23.305], [2.789, 2.153, 23.68], [5.606, 7.277, 18.551], [5.232, 9.15, 23.731], [9.166, 6.643, 18.428], [9.668, 3.615, 14.496], [8.084, 3.901, 21.728], [9.611, 3.586, 19.022], [6.671, 5.65, 22.209], [1.421, 2.153, 22.205], [7.525, 4.146, 17.329], [10.043, 1.61, 16.249], [7.258, 6.509, 15.806], [1.422, 9.152, 22.203], [7.608, 7.531, 19.419], [10.483, 2.15, 23.732], [2.399, 0.266, 19.592], [7.469, 8.39, 17.478], [2.79, 9.155, 23.678], [2.788, 5.656, 23.679], [4.085, 0.4, 23.308], [8.176, 4.973, 14.626], [1.801, 2.277, 20.021], [3.672, 3.602, 19.779], [0.502, 7.927, 17.238], [1.923, 8.322, 14.991], [7.133, 5.665, 20.123], [5.511, 0.484, 15.938], [2.835, 7.402, 21.721], [1.406, 9.106, 20.156], [5.23, 5.649, 23.731], [9.23, 9.375, 15.632], [8.039, 5.653, 23.684], [7.181, 1.896, 20.012], [0.624, 2.712, 18.312], [0.305, 3.902, 21.919], [6.832, 9.41, 20.082], [0.306, 7.402, 21.918], [10.483, 9.152, 23.731], [9.336, 7.401, 23.311], [2.614, 3.764, 18.11], [0.077, 0.862, 18.966], [7.674, 3.839, 19.43], [1.128, 5.809, 20.138], [9.09, 7.594, 16.531], [4.084, 3.899, 23.309], [8.085, 0.402, 21.726], [9.298, 8.844, 19.672], [8.041, 2.154, 23.686], [8.086, 7.4, 21.726], [3.917, 8.743, 14.392], [4.099, 5.48, 20.198], [6.672, 2.152, 22.211], [2.525, 7.397, 18.48], [4.097, 9.455, 19.948], [4.665, 4.981, 16.546], [2.835, 0.402, 21.722], [5.557, 0.402, 21.919], [9.338, 0.4, 23.309], [0.306, 0.402, 21.915], [1.42, 5.653, 22.205], [3.98, 7.328, 19.797], [5.232, 2.151, 23.735], [6.673, 9.151, 22.208], [8.762, 0.263, 19.61], [5.559, 7.401, 21.918], [9.335, 3.901, 23.312], [8.04, 9.154, 23.684], [0.47, 7.422, 19.313], [2.832, 3.902, 21.724], [10.482, 5.652, 23.733], [5.437, 2.245, 16.72], [5.299, 1.326, 14.01], [3.112, 1.503, 13.985], [7.498, 1.024, 14.999], [4.184, 1.523, 19.589], [5.956, 7.659, 16.648], [3.623, 0.098, 15.3], [5.813, 3.844, 17.197], [5.424, 0.133, 19.45], [1.054, 3.422, 16.351], [9.845, 6.416, 15.005], [2.369, 10.126, 17.694], [5.857, 9.005, 15.26], [5.364, 10.158, 17.771], [2.303, 8.498, 16.969], [1.248, 1.8, 14.178], [5.565, 3.746, 18.953], [8.756, 0.433, 16.16], [4.615, 7.538, 13.004], [3.364, 2.978, 15.054], [1.545, 6.586, 12.746], [8.042, 0.53, 17.747], [2.94, 4.231, 16.229], [1.125, 6.74, 14.475]]}, "structure_after_r2SCAN": {"cell_angstrom": [10.5, 10.5, 29.0], "elements": "O O O O O O O O O Si O O Si Si O Si Si Si O O O O O O O Si O O O O O Si O O O O O O O O O O Si Si Si O Si O O O Si O O O Si Si O O Si Si Si O Si O Si Si O O Si O Si Si O Hf O O O O O O O Hf Hf O O O Hf Hf O Hf O O O Hf Hf O Hf O O O Hf O O O O O O Hf O O O O Hf O O Hf O Hf Hf O O O O Hf O Hf O O O O O Hf O Hf Hf O Hf Hf O Hf O Hf O O O O Ti O O Ti O Ge Ti O O O O O Ti O O Ge O O O O Ti Ti", "tags": "100100010010101110101101110110001101111000110010000000101110111110110000222121121221112121122211111112121211212221111122122112111222221221222122111111111111111111111111", "positions_angstrom": [[2.532, 2.544, 10.016], [7.977, 2.748, 6.892], [0.426, 9.484, 7.474], [2.943, 7.993, 11.001], [2.584, 2.646, 5.764], [4.185, 0.449, 6.225], [9.515, 9.741, 5.287], [1.651, 5.827, 9.918], [2.039, 4.202, 7.791], [7.746, 1.691, 8.087], [0.688, 9.207, 11.963], [6.371, 1.012, 7.63], [2.82, 1.078, 9.422], [0.568, 9.525, 5.848], [2.241, 5.589, 15.34], [5.274, 5.073, 9.718], [1.354, 5.531, 11.477], [9.56, 9.828, 8.262], [6.893, 10.466, 10.081], [1.297, 8.131, 5.35], [8.312, 6.184, 10.17], [4.408, 0.762, 9.588], [8.597, 4.931, 5.65], [9.033, 7.922, 11.909], [7.805, 2.194, 9.672], [3.352, 3.236, 11.219], [0.085, 3.268, 6.262], [8.02, 5.676, 12.828], [6.898, 3.456, 14.308], [8.351, 9.051, 7.506], [9.152, 0.88, 8.092], [5.559, 10.349, 6.883], [3.631, 2.11, 12.31], [10.253, 5.392, 11.61], [2.138, 6.81, 7.526], [2.098, 10.424, 10.281], [9.77, 9.144, 9.688], [7.255, 1.845, 12.217], [2.338, 4.318, 11.879], [9.245, 4.48, 8.234], [2.243, 1.184, 7.917], [7.773, 6.522, 7.601], [0.341, 2.549, 15.057], [4.519, 7.606, 11.347], [9.147, 3.828, 6.726], [1.614, 5.299, 5.468], [6.805, 1.952, 13.757], [8.038, 7.598, 5.265], [1.598, 0.23, 5.515], [6.657, 4.666, 8.861], [1.607, 3.85, 6.272], [4.051, 5.562, 8.784], [10.165, 6.702, 6.63], [6.602, 9.758, 5.744], [7.755, 1.081, 10.885], [1.216, 6.734, 6.191], [3.059, 9.918, 12.836], [5.342, 6.355, 10.728], [5.417, 9.987, 9.611], [2.69, 1.112, 6.347], [8.906, 6.316, 11.652], [4.086, 7.753, 16.246], [9.723, 9.263, 11.289], [5.212, 8.934, 10.783], [2.234, 9.39, 11.524], [8.066, 5.465, 8.782], [4.748, 3.831, 10.632], [9.005, 0.213, 11.51], [8.619, 6.443, 6.229], [5.19, 9.317, 8.115], [2.451, 5.576, 8.539], [8.099, 9.102, 5.894], [5.66, 3.698, 21.819], [4.191, 7.199, 23.206], [2.895, 1.952, 23.581], [5.696, 7.118, 18.47], [5.337, 8.948, 23.632], [9.254, 6.479, 18.324], [9.719, 3.495, 14.413], [8.19, 3.7, 21.629], [9.68, 3.348, 18.892], [6.777, 5.448, 22.109], [1.526, 1.951, 22.106], [7.613, 4.019, 17.224], [10.171, 1.487, 16.167], [7.334, 6.409, 15.741], [1.528, 8.95, 22.104], [7.694, 7.343, 19.324], [10.588, 1.948, 23.633], [2.481, 0.084, 19.495], [7.559, 8.265, 17.413], [2.896, 8.953, 23.578], [2.894, 5.454, 23.58], [4.19, 0.198, 23.209], [8.242, 4.884, 14.576], [1.889, 2.093, 19.918], [3.767, 3.415, 19.675], [0.577, 7.801, 17.155], [2.002, 8.269, 14.94], [7.242, 5.473, 20.023], [5.632, 0.379, 15.879], [2.941, 7.2, 21.621], [1.517, 8.904, 20.057], [5.335, 5.448, 23.631], [9.316, 9.26, 15.538], [8.145, 5.451, 23.585], [7.277, 1.702, 19.922], [0.718, 2.524, 18.187], [0.41, 3.701, 21.819], [6.934, 9.226, 19.988], [0.412, 7.201, 21.818], [10.589, 8.95, 23.632], [9.441, 7.2, 23.211], [2.709, 3.578, 18.013], [0.185, 0.661, 18.858], [7.753, 3.646, 19.325], [1.221, 5.61, 20.036], [9.172, 7.487, 16.457], [4.189, 3.698, 23.209], [8.191, 0.2, 21.627], [9.394, 8.669, 19.585], [8.147, 1.952, 23.586], [8.192, 7.199, 21.627], [3.978, 8.705, 14.342], [4.211, 5.289, 20.108], [6.778, 1.95, 22.111], [2.603, 7.179, 18.38], [4.189, 9.258, 19.848], [4.732, 4.886, 16.5], [2.94, 0.2, 21.623], [5.662, 0.2, 21.819], [9.443, 0.199, 23.21], [0.412, 0.2, 21.815], [1.526, 5.452, 22.105], [4.056, 7.131, 19.696], [5.337, 1.949, 23.636], [6.778, 8.95, 22.109], [8.865, 0.083, 19.507], [5.664, 7.199, 21.818], [9.44, 3.699, 23.213], [8.146, 8.952, 23.584], [0.556, 7.228, 19.222], [2.938, 3.7, 21.625], [10.588, 5.45, 23.634], [5.493, 2.14, 16.626], [5.387, 1.226, 13.943], [3.204, 1.428, 13.921], [7.6, 0.949, 14.926], [4.285, 1.338, 19.515], [6.039, 7.567, 16.565], [3.733, 0.055, 15.255], [5.895, 3.736, 17.091], [5.512, -0.056, 19.376], [1.116, 3.354, 16.255], [9.92, 6.295, 14.952], [2.48, 9.969, 17.602], [5.94, 8.906, 15.175], [5.475, 10.0, 17.687], [2.389, 8.333, 16.904], [1.338, 1.718, 14.095], [5.662, 3.566, 18.854], [8.865, 0.329, 16.059], [4.622, 7.499, 12.948], [3.447, 2.916, 14.979], [1.616, 6.573, 12.719], [8.149, 0.402, 17.643], [3.009, 4.147, 16.163], [1.191, 6.688, 14.445]]}, "run_times": ["melt and quench of 2 cells with the learned potential PET-MAD, 64 runs (168 atoms): 2,078 to 5,121 s each on 4 vCPUs (AMD EPYC, Intel Xeon).", "r²SCAN relaxation, 128 runs (168 atoms): 101 to 669 s each on 16 vCPUs (AMD EPYC, Intel Xeon).", "HSE06 single point, 4 runs (168 atoms): 376 to 597 s each on 16 vCPUs (AMD EPYC)."]}